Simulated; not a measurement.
{"material": "amorphous Zn₆₂In₃₈ oxide", "family": "amorphous oxide semiconductors", "design": {"base": "In", "second": "Zn", "second_percent": 62, "third": null, "third_percent": 0, "fourth": null, "fourth_percent": 0}, "nominal_atomic_percent": {"In": 17.35, "O": 54.34, "Zn": 28.31}, "method": "One cell of this glass, which learned potentials quenched from the melt and DFT then relaxed. One cell's values scatter about the glass's. Springs kept the hot anions from pairing. So fast a quench leaves more disorder than a real glass has, and the composition may really crystallise or unmix. VASP then calculated the cells in r²SCAN+rVV10 at one k-point, without spin. A cell counts as relaxed if no force is over 0.15 eV/Å. A learned potential proposes how the ions follow a strain or a field, and directions in which it slides are pinned. That can leave one cell's modulus a fifth too high. The moduli are Voigt's averages, an upper bound. Neighbours are counted within 1.32 times the cation's usual distance to its three nearest anions, and their means are over the cations. The mean bond length averages each kind of bond's median. The formation energy is from the elements' crystals and molecules, whose runs had their own cutoff and k-meshes, with no correction. The electrons' responses are plain r²SCAN's. ε∞ is from our DFT code, by perturbation theory on a 3×3×3 mesh, with the cells as VASP had relaxed them. The ions' part of κ is VASP's, with Born charges from a finite field at one k-point. The spectrum is VASP's, of independent electrons on a 3×3×3 mesh, with the empty bands raised by HSE06's shift. Tauc's line is fitted where α is 30,000 to 200,000 per cm, and no gap is given where it ends well below the cells' lowest transitions. The index is at 633 nm, from our DFT code's ε∞, with that spectrum's dispersion.", "check_against_measurements": {"summary": "Against measurements on dense films and bulk glasses of oxides and oxynitrides, this method's mean error, and its root-mean-square error in a change, were: density 1% low and 5% (45 cases); Young's modulus 18% low and 21% (29 cases); index 1% high and 3% (34 cases); dielectric constant κ 3% low and 37% (76 cases); Tauc gap 13% low and 23% (31 cases, and 1 with no value). Over amorphous materials of all sorts, they were 1% high and 2% for 50 bond lengths, and 1% high and 13% for 53 coordination numbers. No formation energy or thermal conductivity was compared. Those cases had ε∞ from VASP's finite field at one k-point, so the index and κ with our DFT code's ε∞ haven't been compared with measurements.", "properties": {"density": {"bar": "met", "least_change_taken_as_resolved": "12%"}, "Young's modulus": {"bar": "missed, with an error in a change of 21% (23% among films), against a bar of 11% and 64% for predicting no change", "least_change_taken_as_resolved": "26%"}, "refractive index": {"bar": "missed, with an error in a change of 4.1% among films, against a bar of 3.5% and 19% for predicting no change", "least_change_taken_as_resolved": "7%"}, "dielectric constant κ": {"bar": "missed, with an error in a change of 37% (45% among films), against a bar of 15% and 90% for predicting no change", "least_change_taken_as_resolved": "57%"}, "mean bond length": {"bar": "missed, with an error in a change of 2.7% among films, against a bar of 2% and 22% for predicting no change", "least_change_taken_as_resolved": "4%"}, "mean coordination number": {"bar": "missed, with an error in a change of 13% (15% among films), against a bar of 10% and 69% for predicting no change", "least_change_taken_as_resolved": "17%"}}}, "atoms_in_the_cell": {"In": 18, "O": 56, "Zn": 29}, "density_g_per_cm3": 6.158, "youngs_modulus_gpa": 106.691, "mean_coordination": 4.638, "mean_bond_length_angstrom": 2.06, "formation_energy_ev_per_atom": -1.647, "static_dielectric_constant": 12.482, "refractive_index": 2.211, "bulk_modulus_gpa": 105.704, "shear_modulus_gpa": 40.056, "electronic_dielectric_constant": 4.476, "hse06_gap_between_levels_at_gamma_ev": 2.098, "failures": [], "structure_from_the_learned_potential": {"cubic_cell_side_angstrom": 10.991, "positions_angstrom": {"In": [[4.219, 1.81, 10.849], [9.107, 3.535, 4.46], [10.564, 0.75, 6.84], [10.054, 6.562, 5.071], [4.973, 8.055, 7.514], [9.509, 3.334, 9.311], [4.259, 4.399, 8.435], [8.258, 0.526, 4.039], [5.015, 10.426, 1.889], [2.323, 6.619, 2.336], [10.797, 8.613, 7.83], [2.483, 1.454, 5.631], [5.226, 10.91, 5.126], [7.78, 9.149, 6.253], [9.567, 5.952, 1.858], [2.035, 9.074, 4.859], [7.358, 5.506, 7.203], [6.507, 5.519, 3.393]], "O": [[3.899, 9.927, 3.785], [8.909, 9.366, 4.401], [3.284, 3.112, 1.144], [5.969, 4.353, 1.827], [0.002, 2.122, 10.419], [1.191, 7.412, 8.874], [6.708, 9.049, 8.279], [6.037, 9.155, 0.57], [10.153, 3.818, 2.46], [2.531, 4.751, 3.333], [0.522, 7.744, 6.014], [1.085, 10.844, 5.514], [5.771, 8.77, 5.683], [5.578, 2.935, 7.226], [8.551, 5.63, 3.747], [9.099, 1.822, 7.983], [8.537, 7.09, 6.461], [1.577, 2.123, 3.796], [5.349, 3.796, 10.176], [3.28, 2.422, 9.007], [6.205, 7.512, 2.991], [3.368, 10.991, 0.778], [7.859, 3.848, 6.124], [1.024, 9.792, 3.077], [9.647, 0.701, 2.319], [3.922, 8.853, 9.23], [1.911, 7.931, 0.806], [2.688, 5.079, 6.771], [10.61, 6.08, 0.049], [10.844, 4.597, 5.234], [0.309, 4.26, 8.65], [9.343, 10.016, 7.325], [5.313, 5.061, 4.974], [7.701, 6.161, 0.623], [4.229, 6.592, 1.071], [8.297, 2.886, 0.068], [8.735, 0.007, 10.401], [5.923, 1.229, 1.105], [3.031, 8.481, 6.705], [9.53, 8.192, 9.488], [8.194, 4.98, 9.059], [5.654, 0.72, 9.515], [5.475, 6.076, 7.831], [9.097, 8.387, 1.772], [0.819, 10.511, 8.363], [3.069, 7.278, 4.19], [3.801, 0.197, 6.794], [6.554, 10.481, 3.331], [1.162, 2.23, 7.053], [3.019, 5.495, 9.841], [9.857, 1.553, 4.96], [7.294, 2.514, 3.879], [4.315, 1.955, 4.519], [0.108, 6.815, 3.153], [0.209, 9.938, 0.262], [7.098, 0.408, 5.958]], "Zn": [[4.716, 1.4, 7.983], [8.847, 6.524, 10.023], [5.544, 9.799, 9.831], [6.077, 7.279, 0.965], [10.442, 8.736, 3.132], [6.427, 2.587, 2.226], [10.811, 0.258, 9.927], [0.798, 3.932, 3.524], [8.293, 9.661, 9.148], [1.411, 2.595, 9.116], [0.186, 8.037, 10.761], [2.656, 9.932, 8.053], [7.0, 4.428, 10.921], [7.613, 8.807, 2.954], [1.863, 9.944, 1.27], [5.756, 3.186, 5.27], [3.28, 2.768, 2.965], [3.281, 7.417, 10.429], [9.886, 2.326, 1.192], [0.293, 0.624, 3.652], [3.413, 5.417, 4.977], [4.79, 8.14, 4.105], [4.177, 4.72, 0.558], [7.465, 2.075, 7.03], [0.898, 4.153, 6.786], [7.26, 1.244, 10.584], [2.039, 6.859, 7.193], [1.087, 5.599, 9.79], [9.391, 10.177, 1.046]]}}, "structure_relaxed_by_dft": {"cubic_cell_side_angstrom": 10.943, "positions_angstrom": {"In": [[4.193, 1.8, 10.782], [9.084, 3.524, 4.433], [10.524, 0.748, 6.817], [10.005, 6.545, 5.047], [4.941, 8.034, 7.482], [9.46, 3.351, 9.289], [4.225, 4.374, 8.402], [8.23, 0.524, 4.032], [4.991, 10.373, 1.878], [2.31, 6.589, 2.335], [10.759, 8.576, 7.807], [2.478, 1.452, 5.604], [5.205, 10.864, 5.091], [7.747, 9.093, 6.222], [9.516, 5.921, 1.848], [2.026, 9.03, 4.847], [7.265, 5.465, 7.13], [6.471, 5.5, 3.371]], "O": [[3.873, 9.888, 3.75], [8.888, 9.314, 4.375], [3.202, 3.076, 1.11], [5.875, 4.324, 1.841], [0.008, 2.141, 10.396], [1.199, 7.384, 8.846], [6.686, 8.987, 8.24], [6.035, 9.114, 0.573], [10.118, 3.807, 2.453], [2.568, 4.722, 3.315], [0.522, 7.705, 5.995], [1.083, 10.794, 5.498], [5.743, 8.737, 5.652], [5.567, 2.953, 7.198], [8.509, 5.613, 3.733], [9.078, 1.804, 7.99], [8.477, 7.044, 6.423], [1.581, 2.107, 3.774], [5.307, 3.755, 10.14], [3.262, 2.402, 8.943], [6.174, 7.484, 2.972], [3.364, 10.923, 0.728], [7.868, 3.809, 6.11], [1.041, 9.744, 3.061], [9.599, 0.691, 2.322], [3.905, 8.834, 9.201], [1.874, 7.88, 0.802], [2.697, 5.03, 6.753], [10.532, 6.018, 0.035], [10.809, 4.59, 5.198], [0.294, 4.259, 8.604], [9.301, 9.973, 7.285], [5.352, 5.074, 5.019], [7.655, 6.121, 0.628], [4.194, 6.573, 1.082], [8.254, 2.893, 0.093], [8.689, 0.024, 10.363], [5.881, 1.214, 1.085], [3.012, 8.442, 6.686], [9.48, 8.161, 9.447], [8.115, 4.954, 8.996], [5.646, 0.724, 9.444], [5.426, 6.062, 7.841], [9.062, 8.315, 1.742], [0.811, 10.48, 8.339], [3.044, 7.238, 4.188], [3.79, 0.181, 6.75], [6.538, 10.442, 3.312], [1.161, 2.221, 7.023], [3.002, 5.462, 9.808], [9.822, 1.551, 4.949], [7.275, 2.511, 3.855], [4.314, 1.956, 4.497], [0.118, 6.774, 3.135], [0.192, 9.907, 0.274], [7.068, 0.41, 5.941]], "Zn": [[4.704, 1.397, 7.916], [8.775, 6.495, 9.946], [5.535, 9.766, 9.793], [6.04, 7.238, 0.943], [10.414, 8.697, 3.084], [6.422, 2.569, 2.193], [10.746, 0.28, 9.894], [0.827, 3.92, 3.496], [8.259, 9.648, 9.094], [1.401, 2.591, 9.071], [0.141, 8.002, 10.742], [2.642, 9.906, 8.037], [6.947, 4.418, 10.855], [7.586, 8.759, 2.931], [1.857, 9.899, 1.245], [5.776, 3.166, 5.238], [3.289, 2.741, 2.934], [3.248, 7.394, 10.37], [9.872, 2.316, 1.195], [0.296, 0.612, 3.632], [3.433, 5.383, 4.969], [4.763, 8.091, 4.086], [4.131, 4.693, 0.577], [7.448, 2.054, 7.027], [0.883, 4.136, 6.748], [7.227, 1.27, 10.518], [2.036, 6.807, 7.168], [1.079, 5.576, 9.773], [9.322, 10.128, 1.045]]}}, "run_times": ["melt and quench on the learned potential PET-MAD-S 1.6, 6 runs (96 to 103 atoms): 2,367 to 6,053 s each on 16 vCPUs (AMD EPYC, Intel Xeon).", "r²SCAN response to a field in our DFT code, 4 runs (103 atoms): 31 to 37 s each on one H100."]}